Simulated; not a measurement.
{"formula": "La4ScSb5", "space_group": "I4/mmm", "property": "Mössbauer parameters", "of": {"nucleus": "121Sb"}, "method": {"name": "r²SCAN+rVV10", "program": "dft", "known_error": "In our tests its isomer shifts missed 16 measured ones by 0.5 mm/s on average, and its quadrupole couplings missed 83 measured ones of various elements, three of them Sb's, by 10% in the median."}, "notes": ["The parameters are for atoms at rest. Velocities are for the γ ray of 37.13 keV. The coupling is eQVzz, for the ground level's tabulated quadrupole moment Q of −543 mb (Stone, IAEA, INDC(NDS)-0833, 2021). A site's number counts its element's sites in the structure's order.", "The isomer shift is against InSb, from the density at the nucleus by a straight line that is fitted to the measured shifts of 16 sites. In our tests that line put InSb itself at +0.47 mm/s, and not at zero. How well it ranks similar crystals hasn't been tested.", "Spin–orbit coupling is left out, which can move the gradients at and beside Sb. In our tests it moved some heavy elements' by next to nothing, and Bi's in Bi₂Se₃ by over half."], "structure": {"cell": {"a": 4.555, "c": 31.933}, "sites": [["La", "4e", 0, 0, 0.1979], ["La", "4e", 0, 0, 0.4023], ["Sc", "2a", 0, 0, 0], ["Sb", "2b", 0, 0, 0.5], ["Sb", "4e", 0, 0, 0.0938], ["Sb", "4e", 0, 0, 0.3002]], "relaxed_in": "r²SCAN+rVV10", "starting_structure": "a calculated one from the Alexandria database"}, "values": {"sites": {"Sb1": {"isomer_shift_mm_per_s": 0.93, "quadrupole_coupling_mm_per_s": 7.56, "Vzz_1e21_V_per_m2": -17.2, "asymmetry": 0, "Vzz_axis": "along c (towards a neighbouring La)"}, "Sb2": {"isomer_shift_mm_per_s": 1.06, "quadrupole_coupling_mm_per_s": -1.68, "Vzz_1e21_V_per_m2": 3.84, "asymmetry": 0, "Vzz_axis": "along c (along its bonds to La and Sc)"}, "Sb3": {"isomer_shift_mm_per_s": 1.01, "quadrupole_coupling_mm_per_s": -0.81, "Vzz_1e21_V_per_m2": 1.84, "asymmetry": 0, "Vzz_axis": "along c (towards a neighbouring La)"}}, "mean_isomer_shift_mm_per_s": 1.01}, "ground_state": {"method": "r²SCAN+rVV10", "program": "dft", "energy_above_hull_meV_per_atom": 62, "magnetic_order": "none"}, "notes_on_the_results": {"notes": ["By Löwdin's projections, Sb1's valence shell holds 1.63 s and 4.01 p electrons, of which the p orbital along the axis of Vzz holds 1.33 electrons, and the two across it 1.34 each on average; Sb2's valence shell holds 1.56 s and 3.94 p electrons, of which the p orbital along the axis of Vzz holds 1.33 electrons, and the two across it 1.31 each on average; Sb3's valence shell holds 1.54 s and 3.90 p electrons, of which the p orbital along the axis of Vzz holds 1.30 electrons, and the two across it 1.30 each on average. These counts move charge from anions to cations, so they compare only between sites with like neighbours, and to about 0.03 electron. In our tests an imbalance of under 0.2 electron followed the gradient poorly. In a few test crystals an s electron was worth about −19 mm/s of shift, and a p electron +1."]}, "run_times": {"this_property": ["r²SCAN+rVV10 single point with electric field gradients, 2 runs (10 atoms): 16 s (675 k-points) and 24 s (1,323 k-points) on 16 vCPUs (AMD EPYC).", "r²SCAN+rVV10 single point (10 atoms, 256 k-points): 44 s on 4 vCPUs (AMD EPYC).", "Together these used 14 vCPU-minutes."]}}